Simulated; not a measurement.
{"material": "amorphous Ge₁₉S₇₅Se₆", "family": "selector and phase-change alloys", "design": {"base": "S", "second": "Ge", "second_percent": 19, "third": "Se", "third_percent": 6, "fourth": null, "fourth_percent": 0}, "nominal_atomic_percent": {"Ge": 19.0, "S": 75.0, "Se": 6.0}, "method": "One cell of this glass, which learned potentials quenched from the melt and DFT then relaxed. One cell's values scatter about the glass's. The melts were cooled under a load, which was chosen to bring six trial glasses near their measured densities. So fast a quench leaves more disorder than a real glass has, and the composition may really crystallise or unmix. VASP then calculated the cells in r²SCAN+rVV10 at one k-point, without spin. A cell counts as relaxed if no force is over 0.15 eV/Å. A learned potential proposes how the ions follow a strain or a field, and directions in which it slides are pinned. That can leave one cell's modulus a fifth too high. The moduli are Voigt's averages, an upper bound. Neighbours are counted within 0.4 Å of the sum of their covalent radii but not across four-membered rings, and their means are over the atoms. The mean bond length averages each kind of bond's median. The formation energy is from the elements' crystals and molecules, whose runs had their own cutoff and k-meshes, with no correction. The electrons' responses are plain r²SCAN's. The spectrum is of independent electrons on a finer mesh, with the empty bands raised by HSE06's shift. Tauc's line is fitted where α is 100,000 to 400,000 per cm. The index is at 1550 nm, from that spectrum alone. The index leaves out the defects' absorption, below the Tauc gap or under 0.25 eV in r²SCAN. A nearly gapless cell's index can be a fifth from the others'.", "check_against_measurements": {"summary": "Against measurements on chalcogenide films and glasses, this method's mean error, and its root-mean-square error in a change, were: density 3% low and 4% (32 cases, and 1 with no value); Young's modulus 14% low and 20% (32 cases); index 7% high and 11% (18 cases); dielectric constant κ 4% high and 24% (8 cases, and 2 with no value); Tauc gap 22% low and 29% (27 cases). Over amorphous materials of all sorts, they were 1% high and 2% for 50 bond lengths, and 1% high and 13% for 53 coordination numbers. Between like materials the Tauc gap did no better than predicting no change. There were too few cases to judge dielectric constant κ. No formation energy or thermal conductivity was compared.", "properties": {"density": {"bar": "met", "least_change_taken_as_resolved": "10%"}, "Young's modulus": {"bar": "missed, with an error in a change of 20%, against a bar of 13% and 44% for predicting no change", "least_change_taken_as_resolved": "22%"}, "refractive index": {"bar": "missed, with an error in a change of 11%, against a bar of 3.5% and 22% for predicting no change", "least_change_taken_as_resolved": "13%"}, "mean bond length": {"bar": "missed, with an error in a change of 2.7% among films, against a bar of 2% and 22% for predicting no change", "least_change_taken_as_resolved": "4%"}, "mean coordination number": {"bar": "missed, with an error in a change of 13% (15% among films), against a bar of 10% and 69% for predicting no change", "least_change_taken_as_resolved": "17%"}}, "failed": {"Tauc gap, between like materials": "an error in a change of 29%, against a bar of 9% and 24% for predicting no change"}}, "atoms_in_the_cell": {"Ge": 19, "S": 75, "Se": 6}, "density_g_per_cm3": 2.614, "mean_coordination": 2.38, "mean_bond_length_angstrom": 2.189, "formation_energy_ev_per_atom": -0.116, "static_dielectric_constant": 5.691, "refractive_index": 2.15, "tauc_gap_ev": 2.196, "electronic_dielectric_constant": 4.688, "hse06_gap_between_levels_at_gamma_ev": 2.524, "failures": ["It gave no elastic constants. They came out unstable, which this method's noise can cause."], "structure_from_the_learned_potential": {"cubic_cell_side_angstrom": 13.849, "positions_angstrom": {"Ge": [[5.812, 0.993, 10.898], [8.648, 13.53, 9.439], [3.67, 1.019, 7.916], [11.04, 9.575, 12.016], [3.479, 6.324, 0.016], [10.064, 2.526, 7.734], [7.974, 4.398, 5.693], [1.909, 8.641, 0.832], [8.664, 11.399, 7.325], [9.15, 0.066, 2.964], [12.353, 7.108, 11.099], [3.52, 2.806, 12.812], [5.196, 4.335, 10.218], [4.378, 3.755, 5.967], [2.832, 0.721, 4.658], [5.649, 13.511, 2.659], [7.432, 10.914, 2.929], [0.944, 8.369, 8.595], [10.319, 1.676, 13.777]], "S": [[3.404, 5.256, 7.338], [2.722, 2.965, 4.744], [3.567, 0.366, 2.584], [12.274, 7.317, 7.006], [0.41, 7.393, 6.646], [8.058, 9.179, 4.139], [13.844, 0.625, 10.711], [10.254, 4.774, 7.889], [10.026, 13.503, 12.855], [11.551, 9.245, 6.399], [1.567, 1.901, 13.405], [9.873, 11.542, 5.373], [0.185, 4.866, 3.912], [13.713, 10.374, 8.607], [12.08, 1.77, 7.098], [13.278, 6.755, 3.612], [11.39, 5.079, 11.214], [1.581, 1.827, 8.007], [1.289, 6.749, 13.684], [9.894, 1.529, 9.723], [7.492, 9.464, 7.315], [9.013, 10.079, 12.839], [5.981, 10.437, 1.297], [6.005, 4.525, 4.639], [10.731, 1.398, 2.118], [4.146, 13.814, 9.801], [12.248, 2.551, 5.238], [3.182, 8.601, 8.46], [5.134, 1.298, 12.987], [2.811, 9.637, 11.547], [11.461, 6.681, 2.66], [5.855, 12.398, 0.69], [9.982, 6.692, 4.042], [10.969, 8.503, 10.054], [3.862, 7.866, 1.594], [13.414, 4.253, 5.748], [6.179, 12.13, 4.305], [10.035, 13.542, 5.058], [4.806, 10.545, 11.64], [0.617, 7.006, 10.326], [5.184, 7.709, 5.27], [12.214, 8.034, 13.142], [7.688, 7.424, 0.429], [12.289, 2.561, 13.089], [6.08, 5.571, 11.832], [6.818, 2.805, 10.113], [13.604, 0.054, 3.197], [0.802, 0.131, 8.917], [9.948, 11.737, 9.133], [0.834, 13.557, 4.851], [1.317, 0.213, 12.276], [9.202, 5.992, 0.598], [3.162, 3.636, 10.777], [1.7, 11.264, 2.599], [5.043, 5.752, 8.453], [11.938, 4.55, 13.166], [0.626, 9.491, 2.472], [7.423, 13.377, 11.303], [8.331, 5.463, 7.648], [8.58, 2.962, 13.136], [3.397, 10.053, 7.037], [2.024, 10.403, 13.242], [3.781, 13.356, 6.261], [8.009, 8.318, 12.467], [5.545, 10.717, 9.833], [6.481, 7.897, 3.728], [8.295, 4.183, 0.918], [11.761, 12.503, 13.481], [9.574, 4.649, 4.171], [0.706, 12.711, 1.642], [5.323, 2.373, 7.38], [9.182, 11.921, 1.997], [4.567, 6.947, 11.979], [12.269, 11.478, 11.804], [13.194, 10.421, 6.635]], "Se": [[4.013, 4.199, 0.828], [7.265, 13.286, 7.538], [7.092, 9.006, 9.408], [3.389, 9.045, 5.066], [7.215, 1.423, 2.729], [8.392, 2.138, 6.115]]}}, "structure_relaxed_by_dft": {"cubic_cell_side_angstrom": 13.934, "positions_angstrom": {"Ge": [[5.879, 0.994, 10.955], [8.675, 13.556, 9.473], [3.714, 1.007, 7.971], [11.146, 9.698, 12.063], [3.523, 6.43, 13.785], [10.183, 2.479, 7.807], [8.106, 4.436, 5.839], [1.891, 8.705, 0.763], [8.626, 11.423, 7.324], [9.168, 0.068, 3.019], [12.391, 7.152, 11.182], [3.644, 2.899, 12.835], [5.336, 4.361, 10.216], [4.498, 3.706, 6.03], [2.867, 0.662, 4.718], [5.689, 13.596, 2.686], [7.461, 10.975, 2.941], [0.92, 8.34, 8.624], [10.389, 1.755, 0.003]], "S": [[3.524, 5.248, 7.361], [2.835, 2.923, 4.788], [3.553, 0.218, 2.636], [12.346, 7.394, 7.086], [0.392, 7.386, 6.657], [8.043, 9.162, 4.082], [0.02, 0.871, 10.831], [10.396, 4.724, 8.056], [10.061, 13.661, 12.996], [11.672, 9.305, 6.443], [1.642, 2.115, 13.47], [9.836, 11.561, 5.369], [0.199, 4.854, 3.928], [13.832, 10.367, 8.723], [12.186, 1.714, 7.094], [13.354, 6.743, 3.641], [11.306, 5.181, 11.446], [1.626, 1.842, 8.036], [1.306, 6.795, 13.685], [9.983, 1.425, 9.778], [7.373, 9.523, 7.341], [9.105, 10.149, 12.915], [5.989, 10.563, 1.296], [6.14, 4.579, 4.767], [10.746, 1.444, 2.202], [4.137, 0.013, 9.909], [12.306, 2.514, 5.251], [3.18, 8.512, 8.564], [5.196, 1.325, 13.046], [2.726, 9.664, 11.598], [11.509, 6.731, 2.722], [5.955, 12.528, 0.698], [10.09, 6.777, 4.16], [11.032, 8.574, 10.123], [3.928, 8.002, 1.388], [13.517, 4.201, 5.742], [6.243, 12.22, 4.34], [10.085, 13.556, 5.092], [4.728, 10.609, 11.691], [0.512, 6.894, 10.29], [5.135, 7.647, 5.111], [12.361, 8.178, 13.191], [7.683, 7.498, 0.347], [12.373, 2.717, 13.353], [6.183, 5.672, 11.814], [6.93, 2.786, 10.172], [13.701, 13.911, 3.178], [0.781, 0.248, 9.059], [9.924, 11.726, 9.138], [0.816, 13.63, 4.855], [1.292, 0.402, 12.417], [9.114, 6.065, 0.811], [3.286, 3.692, 10.775], [1.746, 11.264, 2.584], [5.203, 5.735, 8.412], [11.881, 4.685, 13.393], [0.691, 9.462, 2.512], [7.462, 13.427, 11.361], [8.485, 5.441, 7.833], [8.665, 3.042, 13.239], [3.473, 9.953, 7.14], [1.92, 10.475, 13.258], [3.782, 13.376, 6.353], [8.125, 8.386, 12.487], [5.448, 10.893, 9.895], [6.427, 7.97, 3.577], [8.22, 4.237, 0.932], [11.795, 12.625, 13.554], [9.732, 4.727, 4.353], [0.719, 12.694, 1.644], [5.431, 2.297, 7.428], [9.201, 12.02, 2.01], [4.645, 7.02, 11.896], [12.296, 11.657, 11.836], [13.309, 10.473, 6.742]], "Se": [[4.157, 4.347, 0.716], [7.265, 13.341, 7.589], [6.984, 9.182, 9.453], [3.35, 9.001, 5.154], [7.228, 1.442, 2.769], [8.529, 2.148, 6.166]]}}, "run_times": ["melt and quench on a learned NEP in LAMMPS, and an anneal on PET-MAD-S 1.6, 6 runs (100 atoms): 824 to 848 s each on 4 vCPUs (Intel Xeon).", "r²SCAN+rVV10 relaxation in VASP, 6 runs (100 atoms): 386 to 1,359 s each on 16 vCPUs (AMD EPYC, Intel Xeon).", "r²SCAN response to a field in VASP, 4 runs (100 atoms): 1,056 to 2,231 s each on 16 vCPUs (AMD EPYC, Intel Xeon).", "r²SCAN+rVV10 force constants in VASP, 4 runs (100 atoms): 393 to 1,055 s each on 16 vCPUs (AMD EPYC, Intel Xeon).", "r²SCAN+rVV10 elastic constants in VASP, 4 runs (100 atoms): 1,055 to 1,180 s each on 16 vCPUs (AMD EPYC).", "HSE06 levels in VASP, 4 runs (100 atoms): 130 to 198 s each on 16 vCPUs (AMD EPYC, Intel Xeon).", "r²SCAN optical spectrum in VASP, 4 runs (100 atoms): 356 to 1,224 s each on 16 vCPUs (AMD EPYC, Intel Xeon).", "r²SCAN+rVV10 elastic constants in VASP, with no result, 2 runs: 611 to 764 s each on 16 vCPUs (Intel Xeon)."]}